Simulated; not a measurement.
{"formula": "Ba3Bi2RuO9", "space_group": "P-3c1", "property": "orbital make-up of the electronic states", "method": {"name": "r²SCAN, with Löwdin's projections of the states", "program": "our DFT code", "known_error": "In our tests on 61 crystals, our DFT code and VASP agreed within 0.05 eV on a centre and 1 point on a share nine times in ten, but another choice of orbitals often changes a share by 10 to 60% of itself, and typically moves a centre by 0.1 eV, or by 0.3 for an early metal's d and 0.7 for a metal's p."}, "notes": ["Our DFT code projects the states on free atoms' orbitals, made orthogonal by Löwdin's method, and our own script averages over energy, so counts and shares are approximate.", "A shell's centre is the mean energy of the middle 80% of its filled states, over all its element's atoms, and its marks are the means around their 10% and 90% points. Its count includes its share of the bonds, so a formally empty shell has one too.", "What a shell has below the lowest energy that is counted, as in the 2s bands of N, O and F, is left out, so its count can be short.", "Energies are from the Fermi level, and states are counted down to −12 eV, or −17 for Ba 5p and Bi 6s. A shell may have gaps between its marks, so its centre is a mean and needn't be a level. Weight in a distant band can pull a mark far out, and the centre too.", "Densities of states are of both spins, and are converged to about 5%, except beside narrow peaks and in dips. Those at the Fermi level are averaged over about 0.1 eV, so beside a steep edge they take in its tail.", "The rest of the states lies in shells that aren't named, such as most elements' outer s, or in no orbital, as between the atoms. Most metals' empty p shells aren't projected on, so their neighbours' counts and shares take in part of that weight.", "The empty d shell of Ba is projected on for the shares, and not for the counts.", "The d shell of Ba is wide enough to take in part of the neighbours' states, so its weight at the Fermi level can be too high.", "These states are calculated without spin–orbit coupling, which would split Ba 5p and Bi 6p.", "The remaining notes are on the crystal's structure and ground state.", "A non-collinear magnetic order, of which none was calculated, may be lower.", "Without a U, r²SCAN can turn an insulating oxide or halide with moments into a metal.", "The magnetic orders were compared without spin–orbit coupling, which is strong on Ru, and can change which is lowest.", "r²SCAN can give a metal moments that are too large, or that the real one lacks, and can choose the wrong order."], "structure": {"cell": {"a": 6.08, "c": 14.704}, "sites": [["Ba", "2a", 0, 0, 0.25], ["Ba", "4d", "1/3", "2/3", 0.0805], ["Bi", "4d", "1/3", "2/3", 0.3362], ["Ru", "2b", 0, 0, 0], ["O", "6f", 0.4565, 0, 0.25], ["O", "12g", 0.1011, 0.303, 0.9237]], "relaxed_in": "r²SCAN", "starting_structure": "a calculated one from the Open Quantum Materials Database"}, "values": {"filled_shells": {"Ba 5p": {"electrons_per_atom": 5.9, "centre_eV": -11.97, "lower_mark_eV": -12.2, "upper_mark_eV": -11.4}, "Bi 6s": {"electrons_per_atom": 1.5, "centre_eV": -8.62, "lower_mark_eV": -11.2, "upper_mark_eV": -0.8}, "Bi 6p": {"electrons_per_atom": 1.2, "centre_eV": -4.9, "lower_mark_eV": -6.7, "upper_mark_eV": -2.3}, "Ru 4d": {"electrons_per_atom": 5.6, "centre_eV": -4.35, "lower_mark_eV": -6.2, "upper_mark_eV": -0.8}, "O 2p": {"electrons_per_atom": 5.1, "centre_eV": -3.03, "lower_mark_eV": -5.8, "upper_mark_eV": -1.5}}, "states_at_the_fermi_level_per_eV_per_atom": 0.13, "mean_states_per_eV_per_atom_in_ranges_from_the_fermi_level": {"−1.5 to 0 eV": 0.27, "−0.3 to 0 eV": 0.17, "0 to 0.3 eV": 0.11, "0 to 1.5 eV": 0.18}, "shares_at_the_fermi_level_percent": {"O 2p": 57, "Bi 6s": 20, "Ru 4d": 9, "Bi 6p": 6, "Ba 5d": 1, "the rest": 6}, "states_at_the_fermi_level_per_eV_per_atom_of_its_element": {"Ba 5d": 0.007, "Bi 6s": 0.2, "Bi 6p": 0.06, "Ru 4d": 0.19, "O 2p": 0.13}}, "ground_state": {"method": "r²SCAN", "program": "our DFT code", "energy_above_hull_meV_per_atom": 20, "magnetic_order": "antiferromagnetic"}, "notes_on_the_results": {"notes": ["Within 1.5 eV of the Fermi level the density of states, per eV and atom and averaged over about 0.1 eV, is highest (0.78) at +1.15 eV. It stays above half of that from +1.02 to +1.28 eV. Within 1.5 eV of the Fermi level it is lowest (0.002) at the upper end of that range.", "The remaining notes are on the crystal's structure and ground state.", "Another structure of this formula, one from the Materials Project in space group P-1, lies 18 meV per atom below the crystal."]}, "run_times": {"this_property": ["Our DFT code, r²SCAN single point with density of states, 2 runs (60 atoms, 72 k-points, 385-point k-mesh for the density of states, spin-polarised): 18 to 19 min each on 16 vCPUs (AMD EPYC).", "Of these, the runs added for the analysis of the shells (methods run: r²SCAN) used 5.2 vCPU-hours.", "Of these, the runs added for the analysis of the Fermi level (methods run: r²SCAN) used 4.9 vCPU-hours.", "A calculation may also rest on runs that weren't added for it."]}}